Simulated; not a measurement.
{"formula": "Co5Rh2", "space_group": "C2/c", "property": "relaxed structure and formation energy", "method": {"name": "r²SCAN", "program": "dft", "known_error": "On magnetic metals in our tests, it missed measured formation enthalpies by 0.08 eV per atom and volumes by 2% on average. Its competing phases and elements may have used any of our builds. Put on one zero, their energies agreed within 0.13 meV per atom in nine of ten, but about one magnetic run in fifty ended in another state."}, "notes": ["A learned potential took the relaxation's first steps, and DFT finished it. No distortion of lower symmetry was looked for, except any that an order of spins or orbitals brings, so the crystal may be unstable against one.", "The hull is built from a list of measured and predicted phases of these elements, in the same method. Most of those were relaxed by a learned potential and then loosely by DFT, which in a few left the potential's cell as it was.", "In our tests the cohesive energies of 22 transition metals missed by 0.4 eV per atom on average, and a compound carries its elements' errors in proportion.", "The states at the Fermi level are averaged over about 0.1 eV.", "A label such as Co1 counts that element's sites, in the structure's order.", "The formation energy is relative to ferromagnetic fcc Co (lower in r²SCAN than its usual form) and fcc Rh.", "Our list of phases has no other structure of this formula, so none was compared.", "r²SCAN puts the magnetic metals Cr, Fe and Co too low in energy beside many of their compounds, so one that has been made can seem unstable, most of all where that element is among its competing phases. In our tests, the formation energies of CoSb, Co₂P, Zr₂Co, HfCo₂, FeGe, FeSi and Cr₃Si lay about 0.1 to 0.2 eV per atom above measured ones, but those of Pt's alloys with Cr or Fe (CrPt₃, FePt, FePt₃ and Fe₃Pt) lay about as far below.", "The calculation leaves out spin–orbit coupling, which is strong on Rh, and can change or remove the moments, and with them the order and any gap.", "r²SCAN can give a metal moments that are too large, or that the real one lacks, and can choose the wrong order."], "values": {"formation_energy_eV_per_atom": 0.017, "energy_above_hull_meV_per_atom": 35, "cohesive_energy_eV_per_atom": 4.91, "band_gap_eV": 0.0, "states_at_fermi_level_per_eV_per_atom": 0.81, "unenhanced_sommerfeld_coefficient_mJ_per_K2_per_mol_of_atoms": 1.9, "density_g_per_cm3": 10.06, "volume_Å3_per_atom": 11.8, "magnetic_order": "ferromagnetic", "kind_of_order_is_decided_in_this_method": true, "net_moment_μB_per_formula_unit": 11.21, "dimensions_of_bonding": 3, "is_polar": false, "nearest_neighbours_Å": {"Co–Co": 2.38, "Co–Rh": 2.5}, "neighbours": {"Co1": "6 Co (2 at 2.52, 2 at 2.59 and 2 at 2.65 Å) and 6 Rh (4 at 2.54 and 2 at 2.61 Å) [anticuboctahedron]", "Co2": "8 Co at 2.38 to 2.65 Å and 4 Rh at 2.53 to 2.65 Å [anticuboctahedron]", "Co3": "9 Co at 2.50 to 2.59 Å and 3 Rh (1 at 2.50, 1 at 2.55 and 1 at 2.57 Å) [anticuboctahedron]", "Rh": "10 Co at 2.50 to 2.65 Å and 2 Rh at 2.63 and 2.66 Å [anticuboctahedron]"}, "lowest_mixture_of_other_formulas": [{"formula": "Co7Rh6", "space_group": "R-3m", "share_of_atoms": 0.619, "formation_energy_eV_per_atom": -0.029, "structure_is_from": "our own calculations"}, {"formula": "Co", "share_of_atoms": 0.381}], "energy_above_that_mixture_meV_per_atom": 35}, "structure": {"cell": {"a": 11.326, "b": 4.406, "c": 6.643, "beta": 94.48}, "sites": [["Co", "4e", 0, 0.1681, 0.25], ["Co", "8f", 0.1506, 0.1667, 0.9635], ["Co", "8f", 0.2132, 0.3238, 0.3171], ["Rh", "8f", 0.0749, 0.3232, 0.6055]], "relaxed_in": "r²SCAN", "before_relaxation": {"source": "a calculated one from the Alexandria database", "space_group": "C2/c", "cell": {"a": 11.397, "b": 4.466, "c": 6.659, "beta": 94.59}, "sites": [["Co", "4e", 0, 0.164, 0.25], ["Co", "8f", 0.149, 0.1641, 0.9651], ["Co", "8f", 0.214, 0.3271, 0.319], ["Rh", "8f", 0.075, 0.3265, 0.6064]]}}, "notes_on_the_results": {"notes": ["The relaxed crystal is itself among the listed phases, one from Alexandria."]}, "run_times": {"relaxation_and_ground_state": ["The learned potential PET-OMat, first guess at the structure, which DFT may not use (14 atoms): 7 s on 4 vCPUs (Intel Xeon).", "r²SCAN single point (14 atoms, 60 k-points, spin-polarised): 46 s on 4 vCPUs (Intel Xeon).", "r²SCAN single point, 33 runs: from 6 s (14 atoms, 288 k-points, light settings) to 98 s (28 atoms, 144 k-points, spin-polarised, light settings) on 16 vCPUs, summing to 19 min.", "r²SCAN relaxation, 4 runs (spin-polarised): from 54 s (28 atoms, 135 k-points, 7 steps) to 59 s (14 atoms, 240 k-points, 7 steps) on 16 vCPUs, summing to 3.8 min.", "r²SCAN single point (14 atoms, 288 k-points, spin-polarised, light settings): 2.1 min on 16 vCPUs (AMD EPYC).", "r²SCAN single point (14 atoms, 288 k-points, spin-polarised, light settings): 4.2 min on 32 vCPUs (Intel Xeon).", "r²SCAN single point with band energies, 2 runs (14 atoms, 576 k-points, spin-polarised): 30 s (bands at 177 k-points) and 33 s (bands at 176 k-points) on 16 vCPUs (AMD EPYC).", "Together these used 9.3 vCPU-hours."]}}